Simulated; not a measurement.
{"formula": "LaTaSi", "space_group": "P4/nmm", "property": "a calculation that gave no result", "of": {"calculation": "magnetocrystalline anisotropy", "settings": {"functional": "r2SCAN", "self-consistent": false}}, "method": {"name": "magnetocrystalline anisotropy, for the crystal as relaxed in r²SCAN", "program": "dft"}, "notes": ["The remaining notes are on the crystal's structure and ground state.", "r²SCAN can give a metal moments that are too large, or that the real one lacks, and can choose the wrong order."], "caution": "The crystal's structure or ground state is in some doubt; see the notes after the results.", "structure": {"origin_choice": 2, "cell": {"a": 4.06, "c": 8.467}, "sites": [["La", "2c", 0.25, 0.25, 0.3489], ["Ta", "2a", 0.75, 0.25, 0], ["Si", "2c", 0.25, 0.25, 0.7912]], "relaxed_in": "r²SCAN", "starting_structure": "a calculated one from the Alexandria database"}, "ground_state": {"method": "r²SCAN", "program": "dft", "energy_above_hull_meV_per_atom": 40, "magnetic_order": "antiferromagnetic"}, "notes_on_the_results": {"notes": ["The anisotropy is not settled, since the spins' response to spin–orbit coupling could not be solved.", "The remaining notes are on the crystal's structure and ground state.", "In its magnetic order, a distortion strains the crystal by up to 0.5% and shifts atoms by up to 0.01 Å, which is averaged out in the structure that is given."]}, "run_times": {"this_calculation": ["r²SCAN single point with force-theorem magnetic anisotropy, stopped by an error, 2 runs (12 atoms, 180 k-points, spin-polarised): 58 to 98 s each on 16 vCPUs (AMD EPYC)."]}}